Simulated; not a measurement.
{"compound": "Ti(C6H6NO)2(OiPr)2", "formula": "C18H26N2O4Ti", "g_per_mol": 382.3, "ligands_with_charges_guessed_from_their_bond_lengths": {"C6H6NO": "Cc1cccc([O-])n1, bound by 1 N and 1 O", "OiPr": "CC(C)[O-], bound by 1 O"}, "crystal": "The start is a measured structure (at 100 K, Gilmour et al., 2015, doi:10.1039/c5dt01162k; COD 7035132). As it's used here, it's in P2_1/c and is made of molecules, with 8 C18H26N2O4Ti in a primitive cell.", "method": "Plane-wave PAW DFT in VASP 6.6.1, at 520 eV, without spin–orbit coupling. rev-vdW-DF2 relaxed the crystal, with its cell and in its starting symmetry unless a mode at Γ proved clearly unstable, and the free molecule. r²SCAN-D4, r²SCAN+rVV10 and, in all but the dearest crystals, PBE0-D4 are single points on those structures. The compound is taken to stay this crystal and to evaporate whole: melting, other crystal forms, the loss of a ligand and decomposition weren't calculated, so a value doesn't show that it can be sublimed. Each molecule is in a cube that keeps it over 9 Å from its images, with a dipole correction. The crystal's k-mesh is 2×2×1 for its energies, in a primitive cell of 11.6×13.1×26.5 Å, and repeats over at least 10.5 Å for its relaxation. PBE0's exact exchange is cut off at 7 Å in both phases. No larger or smaller molecule was tried in the vapour. Its vibrations weren't calculated, so it has no vapour pressure, and the crystal's stability is untested.", "known_errors": ["In a check against measurements, rev-vdW-DF2 met our marks for enthalpies and temperatures, but missed our mark for changes between like compounds. They're mostly halides, carbonyls, cyclopentadienyls and β-diketonates, with no amide or alkoxide. Some vibrations, single points and gases' shapes were redone after its first scores.", "On 69 measured crystals the enthalpy's mean error was 13% in rev-vdW-DF2, 13% in r²SCAN-D4, 19% in r²SCAN+rVV10 and 11% in PBE0-D4, with biases of +8%, +3%, +17% and +3%. Part of that is the measurements', as two of one compound differ by 13% on average, in the 39 that have several. In rev-vdW-DF2 the change between 92 like pairs was off by 14 kJ/mol (81% of its mean size), with the right sign in 40 of the 53 changes of 10 kJ/mol or more.", "On 29, the kelvins at which a measured pressure is reached were off by 8%, 12%, 8% and 12%, in that order of methods, and the pressures by a mean 1.0, 1.6, 1.0 and 1.7 powers of ten. For the 16 metal-organics, hypothetical packings included, log10 of the calculated pressure over the measured one averaged +1.2, +1.9, +0.1 and +2.4, and 9 M(acac)3's entropies of sublimation were 12 to 20% too high, which r²SCAN+rVV10's high enthalpies offset.", "Hypothetical packings were off by 24% in 25 enthalpies and 15% in 6 temperatures, in rev-vdW-DF2. The worst temperature, ZrBr4's, was off by -44%.", "A second DFT program, our DFT code, repeated 44 early crystals' static energies on the same structures. It differed by a mean 1.5% in r²SCAN+rVV10, but was always lower in rev-vdW-DF2: by 4 to 7% for compounds with carbon, and by up to 18% for halides.", "In small crystals, 680 eV (six tested) or finer grids (five) moved the static energies by 0.6% at most. Another 3 Å on the least vacuum and the mesh's least repeat (eleven) moved them by up to 0.3%, or 2% in SbI3. A larger cell for the vibrations moved six crystals' entropies by up to 1.6%, and their lowest optical modes by up to 7%, but in 39 whose first cell had forces of over 0.04 eV/Å it moved the entropy by up to 6%, and in 17 of those a low mode by 10 to 58%. ", "For a random 30 early molecules of over 35 atoms, a longer search of the gas's shapes, from another seed, gained at most 0.6 kJ/mol (0.3% of the static energy). "], "spin": {"net_unpaired_electrons": "0", "about": "No other spin of the crystal's own molecule was calculated."}, "sublimation": [{"change": "Ti(C6H6NO)2(OiPr)2, crystal → Ti(C6H6NO)2(OiPr)2, gas", "static_energy_kJ_per_mol": {"rev-vdW-DF2": 135.6, "r²SCAN-D4": 126.4, "r²SCAN+rVV10": 142.6, "PBE0-D4": 124.8, "range": "17.8 kJ/mol, 13% of their mean size"}, "enthalpy_at_298_K_kJ_per_mol_guessed_as_2RT_less": {"rev-vdW-DF2": 130.6, "r²SCAN-D4": 121.4, "r²SCAN+rVV10": 137.6, "PBE0-D4": 119.8, "range": "17.8 kJ/mol, 14% of their mean size"}}], "parts_of_the_first_static_energy_kJ_per_mol": {"parting_the_rigid_molecules_in_rev-vdW-DF2": 144.7, "their_relaxing_in_the_gas_in_rev-vdW-DF2": -9.2, "the_D4_term_of_r²SCAN-D4": 78.8, "the_D4_term_of_PBE0-D4": 127.9}, "in_rev-vdW-DF2": {"mean_bonds_Å": {"measured": {"Ti–O": 1.889, "Ti–N": 2.231}, "relaxed_crystal": {"Ti–O": 1.91, "Ti–N": 2.24}, "gas": {"Ti–O": 1.914, "Ti–N": 2.242}}, "crystal": {"density_g_per_cm3": 1.293, "short_contacts_between_molecules_Å": {"O···H": 2.2, "C···C": 3.28, "C···H": 2.79, "Ti···C": 4.13}, "space_group": "P2_1/c", "hall_symbol": "-P 2ybc", "cell_Å_and_degrees": [11.569, 13.132, 26.494, 90.0, 102.672, 90.0], "fractional_sites": "Ti 0.7260 0.2828 0.0310; Ti 0.7388 0.8070 0.2307; O 0.7464 0.1630 0.0002; O 0.5945 0.2564 0.0550; O 0.8678 0.2587 0.0896; O 0.6416 0.3798 0.9761; O 0.8732 0.7795 0.2087; O 0.7413 0.7144 0.2806; O 0.7995 0.9366 0.2684; O 0.6159 0.7472 0.1732; N 0.7766 0.4079 0.0884; N 0.8365 0.3656 0.9845; N 0.6060 0.9072 0.2555; N 0.6724 0.9047 0.1599; C 0.8241 0.5323 0.1548; C 0.9454 0.4509 0.9310; C 0.9163 0.4701 0.1811; C 0.8417 0.4995 0.9050; C 0.7542 0.4992 0.1077; C 0.9407 0.3835 0.9713; C 0.9375 0.3753 0.1615; C 0.7343 0.4806 0.9188; C 0.6538 0.5613 0.0775; C 0.0481 0.3276 0.0000; C 0.8350 0.9974 0.0159; C 0.8181 0.0892 0.9302; C 0.3825 0.2470 0.0383; C 0.5067 0.2969 0.1264; C 0.8370 0.0996 0.9887; C 0.4928 0.3020 0.0678; C 0.8637 0.3461 0.1143; C 0.7351 0.4108 0.9589; C 0.4683 0.0217 0.2790; C 0.5904 0.0043 0.0861; C 0.5603 0.0911 0.2968; C 0.5162 0.9229 0.0659; C 0.4934 0.9297 0.2574; C 0.6690 0.9932 0.1341; C 0.6756 0.0688 0.2933; C 0.5195 0.8316 0.0931; C 0.3997 0.8526 0.2363; C 0.7501 0.0768 0.1591; C 0.0752 0.7615 0.2019; C 0.9128 0.7968 0.1232; C 0.8537 0.5627 0.3071; C 0.8158 0.6926 0.3721; C 0.9576 0.8153 0.1811; C 0.7668 0.6403 0.3204; C 0.6957 0.9733 0.2731; C 0.6002 0.8261 0.1409; H 0.8073 0.6066 0.1702; H 0.0299 0.4656 0.9204; H 0.9740 0.4962 0.2171; H 0.8456 0.5520 0.8733; H 0.0086 0.3257 0.1815; H 0.6513 0.5152 0.8987; H 0.6316 0.5383 0.0366; H 0.6749 0.6431 0.0807; H 0.5734 0.5512 0.0931; H 0.0412 0.3114 0.0400; H 0.1289 0.3719 0.0003; H 0.0573 0.2541 0.9810; H 0.8513 0.0081 0.0581; H 0.9038 0.9464 0.0071; H 0.7482 0.9601 0.0030; H 0.7330 0.0511 0.9142; H 0.8901 0.0439 0.9202; H 0.8166 0.1649 0.9120; H 0.3806 0.2463 0.9966; H 0.3020 0.2854 0.0444; H 0.3817 0.1677 0.0519; H 0.5105 0.2167 0.1392; H 0.4315 0.3338 0.1384; H 0.5888 0.3354 0.1461; H 0.9234 0.1371 0.0042; H 0.4894 0.3827 0.0552; H 0.3781 0.0397 0.2821; H 0.5885 0.0762 0.0651; H 0.5389 0.1625 0.3138; H 0.4540 0.9301 0.0286; H 0.7493 0.1208 0.3069; H 0.4630 0.7668 0.0782; H 0.3883 0.8457 0.1939; H 0.3143 0.8742 0.2449; H 0.4253 0.7769 0.2529; H 0.7073 0.1216 0.1853; H 0.7722 0.1294 0.1304; H 0.8318 0.0447 0.1831; H 0.1069 0.7756 0.2437; H 0.1431 0.7884 0.1816; H 0.0637 0.6787 0.1957; H 0.9037 0.7144 0.1153; H 0.9766 0.8278 0.1018; H 0.8266 0.8338 0.1087; H 0.8174 0.5264 0.2695; H 0.8727 0.5029 0.3369; H 0.9375 0.6008 0.3050; H 0.9057 0.7219 0.3737; H 0.8204 0.6385 0.4042; H 0.7579 0.7561 0.3777; H 0.9685 0.8984 0.1882; H 0.6819 0.6019 0.3217"}, "gas": {"Ti(C6H6NO)2(OiPr)2": {"search": "The learned potential OrbMol-v2 relaxed 32 shaken starts, with any groups turned, and no other isomer tried. DFT relaxed the shape that it has in the crystal's start, and the potential's lowest. The first ended lower, by 1.0 kJ/mol.", "ligand_atoms_at_bonding_distance": "Ti has 2 N and 4 O", "dipole_D": 3.88, "structure_Å": "Ti -0.029 -0.873 0.023; O 0.839 -2.023 -1.062; O -0.971 -1.903 1.167; O 1.663 -0.336 0.996; O -1.683 -0.277 -0.979; N -0.135 0.908 1.382; N 0.193 0.822 -1.428; C -0.162 2.807 2.800; C 0.344 2.636 -2.946; C 1.192 2.594 3.100; C -1.021 2.498 -3.236; C -0.810 1.939 1.921; C 0.935 1.775 -2.020; C 1.889 1.539 2.529; C -1.787 1.525 -2.611; C -2.246 2.104 1.523; C 2.380 1.865 -1.629; C 2.597 -3.586 -1.519; C 1.812 -1.912 -3.259; C -2.828 -3.318 1.704; C -1.930 -1.610 3.353; C 2.058 -2.183 -1.778; C -2.197 -1.942 1.888; C 1.178 0.699 1.651; C -1.132 0.687 -1.689; H -0.708 3.640 3.242; H 0.945 3.406 -3.431; H 1.704 3.269 3.790; H -1.487 3.169 -3.962; H 2.942 1.345 2.735; H -2.850 1.391 -2.809; H -2.324 2.311 0.443; H -2.719 2.927 2.075; H -2.810 1.177 1.706; H 2.473 2.124 -0.562; H 2.905 2.624 -2.223; H 2.880 0.893 -1.762; H 2.743 -3.746 -0.441; H 3.561 -3.730 -2.031; H 1.884 -4.338 -1.891; H 1.084 -2.636 -3.657; H 2.750 -2.008 -3.829; H 1.411 -0.899 -3.409; H -2.987 -3.525 0.636; H -3.799 -3.369 2.221; H -2.167 -4.095 2.117; H -1.251 -2.358 3.791; H -2.871 -1.612 3.926; H -1.462 -0.619 3.450; H 2.782 -1.442 -1.381; H -2.870 -1.176 1.451"}}}, "run_times": ["r²SCAN single point on a molecule, to choose its spin, in VASP (51 atoms): 107 s on 16 vCPUs (Intel Xeon).", "rev-vdW-DF2 relaxation of a crystal and its cell in VASP (408 atoms): 8,508 s on 32 vCPUs (AMD EPYC).", "single points on a crystal, up to r²SCAN+rVV10, in VASP (408 atoms): 4,260 s on 32 vCPUs (AMD EPYC).", "single points on a crystal, up to PBE0, in VASP (408 atoms): 36,341 s on 32 vCPUs (AMD EPYC).", "rev-vdW-DF2 single point on a molecule in its crystal's shape, in VASP, 2 runs (51 atoms): 147 to 198 s each on 16 vCPUs (AMD EPYC).", "a search of a molecule's shapes, with the learned potential OrbMol-v2 (51 atoms): 184 s on 8 vCPUs (Intel Xeon).", "rev-vdW-DF2 relaxation of a molecule in VASP, 2 runs (51 atoms): 1,392 to 2,116 s each on 16 vCPUs (AMD EPYC).", "single points on a molecule, up to r²SCAN+rVV10, in VASP (51 atoms): 400 s on 16 vCPUs (Intel Xeon).", "single points on a molecule, up to PBE0, in VASP (51 atoms): 259 s on 16 vCPUs (Intel Xeon)."]}